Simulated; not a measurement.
{"material": "amorphous SiO₂/largely crystalline HfO₂ with an oxide layer of 75% Mg and 25% B", "family": "dipole layers between amorphous silica and largely crystalline hafnia", "design": {"dopant": "Mg", "codopant": "B", "share": 25}, "added_cations_1e14_per_cm2": {"B": 1.81, "Mg": 5.44}, "method": "Learned potentials made this structure. NEP89 quenched the two films, and PET-MAD relaxed them, and then, with every mass set to 25 u, melted the middle of the stack at 5000 K, held it at 3200 K for 4.5 ps, cooled it to 1400 K in 9 ps and then to 100 K, and relaxed it. r²SCAN at 500 eV (PAW, Γ point, dipole correction) then relaxed it for up to 12 steps, towards 0.12 eV/Å. Atoms tagged 0 stayed where the potentials put them, and those tagged 2 moved as one body. The undoped stacks' and crystalline oxides' values were calculated beforehand in the DFT code, with the same PAW files. A threshold shift is the vacuum step of a blank, which is the same stack with a layer of HfO₂, less this stack's.", "check_against_measurements": "This method missed its check: for six elements, differences between mean shifts were 0.32 V off, where 0.25 was allowed and predicting no change gives 0.44. That supports a large change's direction, and not its size. The other quantities are unchecked.", "limits": "There is no silicon channel, gate metal or fixed charge, and the layer was put at the interface by hand. The potentials have no explicit long-range electrostatics. PET-MAD's energies favour large dipoles more than r²SCAN's do, so it probably exaggerates differences between layers. The slab's free faces can set its gap. The melt's height is fixed by an assumed volume for each oxide, which the added thickness mostly repeats.", "note": "This is one small glass. Its step scatters from glass to glass by 0.6 to 1.2 V, depending on the layer, so only the mean of many is a prediction. A state's shares are as the DFT code divides it among the atoms, and another division would give other shares.", "zero_of_the_shifts": "The blank only adds HfO₂ to HfO₂, which should shift nothing, yet its vacuum step lies 0.26 ± 0.05 V from that of the stack with no layer, for an unknown cause. So the zero of these shifts is unsure by about that much, and those from the blank were mostly more negative than the measured ones. This layer's mean shift is negative from the blank and positive from the stack with no layer, so the calculation doesn't show which way it moves a threshold.", "threshold_shift_of_all_cells_V": {"mean": -0.248, "standard_error": 0.075, "cells": 127, "mean_from_the_stack_with_no_layer": 0.017}, "r2SCAN": {"vacuum_step_hafnia_less_silica_eV": -0.03, "slab_gap_eV": 3.724, "highest_filled_state_shares": {"O": 0.93, "Si": 0.0, "Hf": 0.02, "Mg": 0.02, "B": 0.03}, "lowest_empty_state_shares": {"O": 0.71, "Si": 0.26, "Hf": 0.01, "Mg": 0.01, "B": 0.0}, "threshold_shift_V": -1.558, "largest_force_left_eV_per_angstrom": 0.116, "dopants": {"B": {"effective_coordination_number": 2.89, "oxygen_bond_angstrom": 1.373, "share_of_its_oxygens_on_Si": 0.0, "share_of_its_oxygens_on_Hf": 0.83}, "Mg": {"effective_coordination_number": 3.92, "oxygen_bond_angstrom": 1.978, "share_of_its_oxygens_on_Si": 0.19, "share_of_its_oxygens_on_Hf": 0.86}}, "Si_O_Si_bridges": 45, "oxygens_on_one_Si": 6, "O_O_bonds": 0}, "structure_from_the_learned_potentials": {"cell_angstrom": [10.5, 10.5, 28.0], "elements": "O Si O O Si O O O O O O O Si Si O O Si Si O O Si O O O O O O Si Si O Si Si O Si Si Si O Si O O O Si Si O O O O O Si Si O O Si Si O O O O O O Si O O O O Si O O O O Si O O O O Hf O O Hf O O O O O O O Hf O O O O O O Hf O O O O Hf O O O Hf Hf O O Hf Hf O O O O O O O O Hf O Hf O Hf Hf O Hf O Hf O Hf O Hf Hf O Hf O O Hf O Hf Hf O O Hf O Hf Mg O Mg O Mg Mg O O O B O B Mg O O O Mg", "tags": "11101010001001110000010010011111101100010101111100010010000101001011001012222211221111222121212211221211112221111112122212222121211121212221121111111111111111111", "positions_angstrom": [[2.551, 4.651, 10.403], [1.751, 7.567, 11.683], [0.077, 1.544, 10.022], [10.174, 3.996, 5.188], [6.746, 4.37, 13.349], [6.128, 1.006, 5.665], [5.733, 1.524, 10.227], [4.032, 7.667, 8.289], [0.287, 7.834, 7.503], [8.171, 8.088, 7.853], [4.348, 10.164, 12.849], [9.475, 1.37, 5.579], [5.433, 10.312, 6.56], [3.485, 3.718, 9.426], [9.796, 8.526, 9.828], [9.059, 10.26, 11.592], [9.619, 8.668, 8.253], [2.504, 10.096, 6.821], [2.319, 4.42, 5.566], [2.261, 8.677, 6.019], [0.765, 8.012, 5.959], [6.984, 6.861, 9.977], [1.303, 0.606, 6.448], [10.314, 9.224, 5.348], [8.442, 7.727, 11.988], [5.412, 8.695, 6.242], [7.575, 3.194, 5.489], [2.056, 4.647, 11.93], [4.408, 8.815, 12.022], [4.985, 3.973, 10.038], [6.992, 7.062, 11.597], [9.125, 1.067, 10.67], [10.223, 4.176, 9.788], [4.936, 7.294, 6.985], [5.46, 2.885, 11.151], [10.443, 2.972, 10.817], [6.409, 2.52, 7.792], [6.594, 1.3, 8.853], [6.242, 6.45, 7.432], [3.014, 2.191, 9.674], [8.523, 5.543, 8.411], [9.562, 8.729, 11.414], [10.264, 0.127, 6.232], [8.07, 1.067, 9.46], [0.806, 3.554, 12.065], [3.187, 7.812, 12.402], [6.677, 3.363, 12.029], [5.84, 8.16, 11.887], [9.132, 2.937, 5.896], [0.816, 5.0, 5.82], [6.099, 10.469, 8.042], [2.049, 7.709, 10.077], [6.217, 2.586, 6.166], [9.75, 4.507, 8.285], [1.294, 6.088, 12.152], [9.269, 3.171, 7.5], [0.504, 5.069, 7.418], [4.152, 6.164, 6.108], [0.719, 6.55, 5.255], [3.948, 9.399, 10.476], [3.755, 4.588, 6.339], [2.944, 4.504, 13.228], [2.544, 9.824, 8.413], [3.454, 4.271, 7.902], [0.507, 8.511, 12.106], [7.463, 6.754, 8.424], [4.259, 2.428, 12.134], [9.118, 2.416, 11.658], [3.888, 0.28, 6.419], [4.923, 3.544, 5.84], [3.138, 8.586, 9.265], [9.679, 10.195, 7.695], [8.881, 9.693, 16.781], [2.772, 2.52, 20.792], [0.046, 2.511, 20.987], [4.176, 7.761, 21.283], [2.804, 0.763, 22.744], [8.056, 0.763, 22.744], [0.516, 3.762, 16.638], [1.903, 7.473, 15.12], [0.04, 6.008, 20.992], [8.05, 4.262, 22.758], [1.662, 4.431, 18.243], [7.03, 4.455, 18.223], [1.334, 2.015, 17.489], [1.644, 7.485, 17.977], [9.423, 4.258, 21.283], [2.8, 4.26, 22.753], [0.365, 0.756, 22.802], [9.341, 4.258, 19.25], [2.763, 6.006, 20.795], [2.215, 4.195, 15.636], [8.013, 6.006, 20.797], [8.351, 5.928, 18.607], [8.023, 2.522, 20.797], [0.046, 9.506, 20.984], [9.069, 0.713, 19.056], [3.581, 0.763, 19.078], [1.514, 2.511, 22.375], [8.053, 7.759, 22.748], [3.666, 9.308, 16.848], [5.611, 7.766, 22.812], [5.201, 7.99, 17.139], [0.718, 8.341, 16.262], [9.255, 2.55, 17.077], [4.342, 6.125, 17.208], [4.176, 4.262, 21.282], [6.765, 2.514, 22.38], [5.292, 9.51, 20.991], [3.255, 1.33, 14.706], [5.791, 0.719, 16.094], [6.461, 1.635, 18.195], [7.207, 7.408, 17.616], [4.074, 4.285, 19.202], [9.59, 5.449, 16.964], [0.361, 7.759, 22.807], [3.784, 3.175, 14.897], [5.616, 0.762, 22.805], [9.428, 7.757, 21.28], [5.609, 4.262, 22.811], [8.138, 9.411, 18.636], [4.182, 0.764, 21.279], [2.801, 7.759, 22.75], [6.76, 6.011, 22.383], [5.297, 2.515, 20.99], [8.065, 2.668, 18.656], [5.289, 6.014, 20.996], [10.32, 0.774, 16.763], [2.77, 9.509, 20.794], [2.854, 6.038, 18.616], [2.713, 9.46, 18.593], [4.138, 2.984, 16.914], [1.512, 9.506, 22.375], [6.226, 9.789, 18.005], [8.022, 9.509, 20.795], [2.965, 2.637, 18.508], [0.358, 4.258, 22.809], [9.433, 0.758, 21.277], [6.763, 9.511, 22.377], [0.22, 2.22, 15.062], [9.21, 7.765, 19.18], [1.509, 6.006, 22.379], [4.005, 7.85, 19.16], [3.289, 0.93, 11.296], [9.781, 3.4, 13.778], [8.125, 4.186, 14.066], [1.903, 5.729, 14.45], [0.925, 9.91, 17.844], [4.508, 10.253, 15.051], [5.267, 4.407, 17.573], [5.881, 8.425, 15.374], [5.5, 4.101, 14.351], [0.595, 10.092, 15.279], [6.095, 0.601, 17.359], [9.5, 7.295, 15.488], [9.757, 5.959, 15.684], [1.453, 0.903, 14.126], [1.684, 0.825, 12.204], [6.674, 5.837, 12.558], [10.474, 5.117, 14.87], [7.795, 8.306, 15.78]]}, "structure_after_r2SCAN": {"cell_angstrom": [10.5, 10.5, 28.0], "elements": "O Si O O Si O O O O O O O Si Si O O Si Si O O Si O O O O O O Si Si O Si Si O Si Si Si O Si O O O Si Si O O O O O Si Si O O Si Si O O O O O O Si O O O O Si O O O O Si O O O O Hf O O Hf O O O O O O O Hf O O O O O O Hf O O O O Hf O O O Hf Hf O O Hf Hf O O O O O O O O Hf O Hf O Hf Hf O Hf O Hf O Hf O Hf Hf O Hf O O Hf O Hf Hf O O Hf O Hf Mg O Mg O Mg Mg O O O B O B Mg O O O Mg", "tags": "11101010001001110000010010011111101100010101111100010010000101001011001012222211221111222121212211221211112221111112122212222121211121212221121111111111111111111", "positions_angstrom": [[2.578, 4.721, 10.321], [1.786, 7.663, 11.666], [0.1, 1.594, 9.956], [10.174, 3.996, 5.188], [6.864, 4.499, 13.264], [6.128, 1.006, 5.665], [5.761, 1.573, 10.23], [4.032, 7.667, 8.289], [0.287, 7.834, 7.503], [8.171, 8.088, 7.853], [4.416, 10.276, 12.749], [9.475, 1.37, 5.579], [5.433, 10.312, 6.56], [3.537, 3.761, 9.416], [9.827, 8.551, 9.821], [9.094, 10.32, 11.56], [9.619, 8.668, 8.253], [2.504, 10.096, 6.821], [2.319, 4.42, 5.566], [2.261, 8.677, 6.019], [0.765, 8.012, 5.959], [6.991, 6.936, 9.954], [1.303, 0.606, 6.448], [10.314, 9.224, 5.348], [8.494, 7.79, 11.965], [5.412, 8.695, 6.242], [7.575, 3.194, 5.489], [2.102, 4.755, 11.846], [4.468, 8.895, 11.984], [5.04, 4.036, 10.008], [7.038, 7.169, 11.56], [9.156, 1.12, 10.628], [10.25, 4.218, 9.781], [4.936, 7.294, 6.985], [5.52, 2.965, 11.134], [10.497, 3.004, 10.796], [6.409, 2.52, 7.792], [6.594, 1.3, 8.853], [6.242, 6.45, 7.432], [3.087, 2.232, 9.617], [8.523, 5.543, 8.411], [9.611, 8.797, 11.4], [10.264, 0.127, 6.232], [8.078, 1.074, 9.436], [0.89, 3.623, 12.012], [3.238, 7.898, 12.369], [6.753, 3.425, 11.996], [5.91, 8.279, 11.853], [9.132, 2.937, 5.896], [0.816, 5.0, 5.82], [6.099, 10.469, 8.042], [2.066, 7.76, 10.063], [6.217, 2.586, 6.166], [9.75, 4.507, 8.285], [1.314, 6.178, 12.075], [9.269, 3.171, 7.5], [0.504, 5.069, 7.418], [4.152, 6.164, 6.108], [0.719, 6.55, 5.255], [4.013, 9.426, 10.422], [3.755, 4.588, 6.339], [3.089, 4.698, 13.072], [2.544, 9.824, 8.413], [3.454, 4.271, 7.902], [0.559, 8.616, 12.09], [7.463, 6.754, 8.424], [4.303, 2.53, 12.101], [9.159, 2.465, 11.607], [3.888, 0.28, 6.419], [4.923, 3.544, 5.84], [3.164, 8.607, 9.258], [9.679, 10.195, 7.695], [9.142, 10.025, 16.513], [3.09, 2.956, 20.474], [0.365, 2.948, 20.669], [4.495, 8.197, 20.964], [3.123, 1.199, 22.425], [8.374, 1.199, 22.426], [0.71, 4.184, 16.56], [1.957, 7.706, 15.025], [0.358, 6.444, 20.673], [8.368, 4.698, 22.44], [1.924, 4.885, 18.049], [7.277, 4.886, 17.917], [1.489, 2.447, 17.404], [1.926, 7.928, 17.816], [9.741, 4.694, 20.965], [3.118, 4.696, 22.435], [0.684, 1.193, 22.484], [9.628, 4.674, 18.912], [3.082, 6.442, 20.477], [2.38, 4.454, 15.475], [8.332, 6.442, 20.479], [8.598, 6.362, 18.327], [8.341, 2.958, 20.479], [0.365, 9.942, 20.666], [9.347, 1.13, 18.705], [3.878, 1.18, 18.78], [1.832, 2.947, 22.057], [8.371, 8.195, 22.43], [3.932, 9.675, 16.555], [5.93, 8.202, 22.494], [5.458, 8.354, 16.846], [0.817, 8.675, 16.147], [9.457, 2.993, 16.775], [4.586, 6.503, 16.863], [4.494, 4.698, 20.964], [7.083, 2.95, 22.061], [5.611, 9.947, 20.673], [3.377, 1.542, 14.546], [6.018, 1.14, 15.729], [6.736, 2.031, 17.836], [7.444, 7.816, 17.34], [4.378, 4.706, 18.889], [9.922, 5.987, 16.746], [0.68, 8.196, 22.489], [3.908, 3.377, 14.723], [5.934, 1.198, 22.487], [9.746, 8.193, 20.962], [5.927, 4.698, 22.493], [8.351, 9.834, 18.343], [4.5, 1.2, 20.961], [3.119, 8.195, 22.432], [7.078, 6.447, 22.065], [5.616, 2.951, 20.672], [8.284, 3.105, 18.35], [5.608, 6.45, 20.678], [10.558, 1.169, 16.562], [3.089, 9.946, 20.476], [3.157, 6.457, 18.335], [3.003, 9.865, 18.298], [4.358, 3.296, 16.69], [1.831, 9.943, 22.057], [6.469, 10.204, 17.641], [8.341, 9.946, 20.477], [3.2, 3.044, 18.287], [0.677, 4.694, 22.491], [9.751, 1.194, 20.959], [7.081, 9.947, 22.059], [0.464, 2.479, 14.906], [9.484, 8.206, 18.852], [1.827, 6.442, 22.061], [4.35, 8.258, 18.842], [3.392, 0.996, 11.225], [9.959, 3.675, 13.762], [8.277, 4.406, 13.911], [2.108, 5.987, 14.32], [1.212, 10.316, 17.595], [4.714, 10.548, 14.835], [5.518, 4.769, 17.186], [6.106, 8.79, 15.062], [5.654, 4.304, 14.307], [0.772, 10.364, 15.1], [6.334, 1.012, 16.995], [9.64, 7.638, 15.109], [9.973, 6.348, 15.394], [1.595, 1.135, 13.952], [1.751, 0.908, 12.045], [6.678, 5.918, 12.446], [10.635, 5.4, 14.654], [8.017, 8.707, 15.466]]}, "run_times": ["melt and quench of 2 cells with the learned potential PET-MAD, 64 runs (161 atoms): 2,740 to 5,607 s each on 4 vCPUs (AMD EPYC, Intel Xeon).", "r²SCAN relaxation, 128 runs (161 atoms): 110 to 922 s each on 16 vCPUs (AMD EPYC, Intel Xeon).", "HSE06 single point, 4 runs (161 atoms): 529 to 701 s each on 16 vCPUs (AMD EPYC, Intel Xeon)."]}